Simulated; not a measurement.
{"material": "ScSb on GaSb(110)", "family": "metallic compounds on III–V and II–VI semiconductors", "design": {"semiconductor": "GaSb", "face": "(110)", "contact": "ScSb"}, "name": "ScSb on GaSb(110)", "semiconductor": "GaSb", "semiconductor_face": "(110)", "contact": "ScSb", "contact_structure": "relaxed from COD 1527139", "contact_space_group": "Fm-3m", "spin": "none, so any magnetic order is left out", "terminating_element": null, "segregated_element": null, "method": "Periodic cells of alternating semiconductor and contact, each with two interfaces and its own orientation of the contact, which takes the strain. The learned potential PET-MAD chose each cell's endings and arrangement. Our DFT code then relaxed all but the semiconductor's middle in r²SCAN (PAW, 480 eV). A barrier joins r²SCAN's Fermi level to the bulk's HSE06 band edges through the electrostatic potential in that middle, with spin–orbit coupling in the valence edge. It and the interface energy are means of the cell's two interfaces. The interface energy is against the bulk semiconductor and the strained contact, whose strain energy is the learned potential's, at the chemical potentials given, which are in the middle of any range that is left free, and against the pure element for any added atoms. That with no reservoir has each cell at the potentials that favour it least, of those that the two crystals allow. A relaxation has settled once its forces are under 0.12 eV/Å and the next step promises under 0.03 eV, or once they are under 0.35 eV/Å and two steps have gained under 0.03 eV.", "check_against_measurements": {"summary": "This method failed its comparison with measurements on such contacts. Against 47 published barriers of cleanly laid contacts on III–V crystals, nearly all pure metals and two on an antimony-covered face, it was 0.30 eV off (root mean square), and 0.19 eV too low on average. The difference between two contacts on one crystal was 0.22 eV off, which is worse than the 0.17 eV of predicting none, though the difference between two semiconductors under one metal did beat that. These compounds, the ordered alloys and interface energies are unchecked. So these values are this method's, and aren't known to be a real contact's.", "properties": {}}, "notes": ["every interface is clean and at 0 K; the search lets the outer 3 to 4 Å of each crystal mix, which for a reactive metal can take up most or all of the contact, as that may be only 11 Å thick", "the search is short and can miss the lowest arrangement, and the barriers have no image lowering or band bending", "the k-mesh is shifted to leave out the zone's centre, so states at a band's very edge aren't sampled; a negative barrier means that the Fermi level lies in the band, and its size is rough", "VASP supplied the band edges' small steps from the k-mesh to the true extrema, and the spin–orbit shift"], "electron_barrier_eV": 0.39, "hole_barrier_eV": 0.14, "hse06_band_gap_eV": 0.54, "interface_energy_J_per_m2": 0.67, "interface_energy_with_no_reservoir_J_per_m2": 0.67, "values_are": "means over the cells", "cells_without_a_result": 0, "barrier_standard_error_eV": 0.07, "barrier_standard_error_is": "from the 0.14 eV by which such a contact's cells usually scatter", "chemical_potentials_against_the_elements_eV": {"Ga": -0.23, "Sb": -0.23, "Sc": -2.05}, "cells": [{"contact_face": "(110)", "contact_strains_percent": [4.2, 4.2], "area_angstrom2": 53.2, "formula": "Ga28Sb42Sc14", "electron_barrier_eV": 0.33, "hole_barrier_eV": 0.21, "interface_energy_J_per_m2": 0.39, "k_mesh": [4, 4, 1], "largest_force_eV_per_angstrom": 0.118, "relaxation_settled": true, "thickest_mixed_layer_angstrom": 0.0, "contact_atoms": 28, "contact_atoms_over_3.6_angstrom_from_the_semiconductors": 20, "structure_from_the_learned_potential": {"lattice_angstrom": [[4.336, 6.132, 0.0], [-4.336, 6.132, 0.0], [-2.195, -3.107, 44.81]], "species": ["Sb", "Sb", "Sc", "Sc", "Sc", "Sc", "Sb", "Sb", "Sb", "Sb", "Ga", "Ga", "Ga", "Ga", "Sb", "Sb", "Sb", "Sb", "Ga", "Ga", "Ga", "Ga", "Sb", "Sb", "Sb", "Sb", "Ga", "Ga", "Sb", "Sb", "Ga", "Ga", "Sb", "Sb", "Ga", "Ga", "Sb", "Sb", "Ga", "Ga", "Sb", "Sb", "Ga", "Ga", "Sb", "Sb", "Ga", "Ga", "Sb", "Sb", "Ga", "Ga", "Ga", "Ga", "Sb", "Sb", "Sb", "Sb", "Ga", "Ga", "Ga", "Ga", "Sb", "Sb", "Sb", "Sb", "Sc", "Sc", "Sc", "Sc", "Sb", "Sb", "Sc", "Sc", "Sb", "Sb", "Sc", "Sc", "Sb", "Sb", "Sc", "Sc", "Sb", "Sb"], "cartesian_positions_angstrom": [[0.01, 11.026, -18.378], [0.009, 4.894, -18.378], [0.014, 1.855, -18.339], [0.014, 7.987, -18.339], [2.18, 4.77, -16.414], [-2.157, 4.771, -16.414], [-2.158, 7.825, -16.334], [2.178, 7.825, -16.334], [0.011, 4.682, -14.206], [0.011, 10.814, -14.206], [-2.158, 9.136, -14.029], [2.179, 9.136, -14.029], [0.008, 6.11, -11.99], [0.009, 12.242, -11.991], [-2.16, 7.641, -11.883], [2.176, 7.64, -11.884], [0.006, 10.741, -9.782], [0.006, 4.608, -9.782], [2.174, 9.209, -9.745], [-2.162, 9.21, -9.744], [0.003, 6.123, -7.599], [0.003, 12.256, -7.598], [2.17, 7.662, -7.587], [-2.165, 7.662, -7.587], [0.0, 10.731, -5.42], [0.0, 4.599, -5.42], [-2.168, 9.198, -5.42], [-2.168, 3.066, -5.42], [-2.168, 7.665, -3.252], [2.168, 7.665, -3.252], [0.0, 0.0, -3.252], [0.0, 6.132, -3.252], [0.0, 10.731, -1.084], [0.0, 4.599, -1.084], [-2.168, 9.198, -1.084], [-2.168, 3.066, -1.084], [-2.168, 7.665, 1.084], [2.168, 7.665, 1.084], [-4.336, 6.132, 1.084], [0.0, 6.132, 1.084], [0.0, 10.731, 3.252], [0.0, 4.599, 3.252], [2.168, 3.066, 3.252], [-2.168, 3.066, 3.252], [-2.168, 7.665, 5.42], [2.168, 7.665, 5.42], [-4.336, 6.132, 5.42], [0.0, 6.132, 5.42], [-0.002, 10.722, 7.584], [-0.003, 4.59, 7.584], [-2.171, 9.185, 7.599], [2.166, 9.184, 7.599], [-0.005, 6.134, 9.742], [4.33, 6.134, 9.743], [2.162, 7.665, 9.78], [-2.173, 7.665, 9.779], [-0.007, 4.564, 11.883], [-0.008, 10.696, 11.883], [2.161, 9.164, 11.989], [-2.176, 9.164, 11.989], [-0.007, 6.059, 14.026], [-0.007, 12.191, 14.026], [-2.176, 7.733, 14.203], [2.16, 7.733, 14.204], [-0.011, 10.871, 16.326], [-0.011, 4.739, 16.326], [-0.011, 1.69, 16.41], [-0.012, 7.821, 16.41], [2.16, 4.892, 18.325], [-2.177, 4.892, 18.325], [2.154, 7.93, 18.374], [-2.182, 7.93, 18.374], [-0.011, 7.897, 20.396], [-0.011, 1.765, 20.396], [-0.013, 10.966, 20.375], [-0.014, 4.833, 20.375], [-2.179, 4.84, 22.398], [2.157, 4.84, 22.398], [-2.183, 7.908, 22.402], [2.153, 7.908, 22.402], [-0.013, 7.893, 24.405], [-0.013, 1.76, 24.405], [-0.016, 10.96, 24.425], [-0.016, 4.828, 24.425]]}, "structure_relaxed_in_r2scan": {"lattice_angstrom": [[4.336, 6.132, 0.0], [-4.336, 6.132, 0.0], [-2.195, -3.107, 44.81]], "species": ["Sb", "Sb", "Sc", "Sc", "Sc", "Sc", "Sb", "Sb", "Sb", "Sb", "Ga", "Ga", "Ga", "Ga", "Sb", "Sb", "Sb", "Sb", "Ga", "Ga", "Ga", "Ga", "Sb", "Sb", "Sb", "Sb", "Ga", "Ga", "Sb", "Sb", "Ga", "Ga", "Sb", "Sb", "Ga", "Ga", "Sb", "Sb", "Ga", "Ga", "Sb", "Sb", "Ga", "Ga", "Sb", "Sb", "Ga", "Ga", "Sb", "Sb", "Ga", "Ga", "Ga", "Ga", "Sb", "Sb", "Sb", "Sb", "Ga", "Ga", "Ga", "Ga", "Sb", "Sb", "Sb", "Sb", "Sc", "Sc", "Sc", "Sc", "Sb", "Sb", "Sc", "Sc", "Sb", "Sb", "Sc", "Sc", "Sb", "Sb", "Sc", "Sc", "Sb", "Sb"], "cartesian_positions_angstrom": [[0.01, 11.026, -18.378], [0.009, 4.894, -18.378], [0.014, 1.855, -18.339], [0.014, 7.987, -18.339], [2.18, 4.77, -16.414], [-2.157, 4.771, -16.414], [-2.158, 7.825, -16.334], [2.178, 7.825, -16.334], [0.011, 4.682, -14.206], [0.011, 10.814, -14.206], [-2.158, 9.136, -14.029], [2.179, 9.136, -14.029], [0.008, 6.11, -11.99], [0.009, 12.242, -11.991], [-2.16, 7.641, -11.883], [2.176, 7.64, -11.884], [0.006, 10.741, -9.782], [0.006, 4.608, -9.782], [2.174, 9.209, -9.745], [-2.162, 9.21, -9.744], [0.003, 6.123, -7.599], [0.003, 12.256, -7.598], [2.17, 7.662, -7.587], [-2.165, 7.662, -7.587], [0.0, 10.731, -5.42], [0.0, 4.599, -5.42], [-2.168, 9.198, -5.42], [-2.168, 3.066, -5.42], [-2.168, 7.665, -3.252], [2.168, 7.665, -3.252], [0.0, 0.0, -3.252], [0.0, 6.132, -3.252], [0.0, 10.731, -1.084], [0.0, 4.599, -1.084], [-2.168, 9.198, -1.084], [-2.168, 3.066, -1.084], [-2.168, 7.665, 1.084], [2.168, 7.665, 1.084], [-4.336, 6.132, 1.084], [0.0, 6.132, 1.084], [0.0, 10.731, 3.252], [0.0, 4.599, 3.252], [2.168, 3.066, 3.252], [-2.168, 3.066, 3.252], [-2.168, 7.665, 5.42], [2.168, 7.665, 5.42], [-4.336, 6.132, 5.42], [0.0, 6.132, 5.42], [-0.002, 10.722, 7.584], [-0.003, 4.59, 7.584], [-2.171, 9.185, 7.599], [2.166, 9.184, 7.599], [-0.005, 6.134, 9.742], [4.33, 6.134, 9.743], [2.162, 7.665, 9.78], [-2.173, 7.665, 9.779], [-0.007, 4.564, 11.883], [-0.008, 10.696, 11.883], [2.161, 9.164, 11.989], [-2.176, 9.164, 11.989], [-0.007, 6.059, 14.026], [-0.007, 12.191, 14.026], [-2.176, 7.733, 14.203], [2.16, 7.733, 14.204], [-0.011, 10.871, 16.326], [-0.011, 4.739, 16.326], [-0.011, 1.69, 16.41], [-0.012, 7.821, 16.41], [2.16, 4.892, 18.325], [-2.177, 4.892, 18.325], [2.154, 7.93, 18.374], [-2.182, 7.93, 18.374], [-0.011, 7.897, 20.396], [-0.011, 1.765, 20.396], [-0.013, 10.966, 20.375], [-0.014, 4.833, 20.375], [-2.179, 4.84, 22.398], [2.157, 4.84, 22.398], [-2.183, 7.908, 22.402], [2.153, 7.908, 22.402], [-0.013, 7.893, 24.405], [-0.013, 1.76, 24.405], [-0.016, 10.96, 24.425], [-0.016, 4.828, 24.425]]}}, {"contact_face": "(100)", "contact_strains_percent": [4.2, -1.7], "area_angstrom2": 106.4, "formula": "Ga48Sb78Sc30", "electron_barrier_eV": 0.38, "hole_barrier_eV": 0.16, "interface_energy_J_per_m2": 0.71, "k_mesh": [4, 2, 1], "largest_force_eV_per_angstrom": 0.018, "relaxation_settled": true, "thickest_mixed_layer_angstrom": 0.0, "contact_atoms": 60, "contact_atoms_over_3.6_angstrom_from_the_semiconductors": 44, "structure_from_the_learned_potential": {"lattice_angstrom": [[8.672, 0.0, 0.0], [0.0, 12.264, 0.0], [-2.17, -3.092, 41.135]], "species": ["Sb", "Sb", "Sb", "Sb", "Sc", "Sc", "Sb", "Sb", "Sc", "Sc", "Sc", "Sc", "Sc", "Sc", "Sc", "Sc", "Sb", "Sb", "Sc", "Sc", "Sb", "Sb", "Sb", "Sb", "Sb", "Sb", "Ga", "Ga", "Sb", "Sb", "Ga", "Ga", "Sb", "Sb", "Ga", "Ga", "Sb", "Sb", "Ga", "Ga", "Ga", "Ga", "Sb", "Sb", "Ga", "Ga", "Sb", "Sb", "Sb", "Sb", "Sb", "Sb", "Ga", "Ga", "Ga", "Ga", "Sb", "Sb", "Sb", "Sb", "Ga", "Ga", "Ga", "Ga", "Sb", "Sb", "Sb", "Sb", "Ga", "Ga", "Ga", "Ga", "Sb", "Sb", "Sb", "Sb", "Ga", "Ga", "Ga", "Ga", "Sb", "Sb", "Sb", "Sb", "Ga", "Ga", "Ga", "Ga", "Sb", "Sb", "Sb", "Sb", "Ga", "Ga", "Ga", "Ga", "Sb", "Sb", "Ga", "Ga", "Sb", "Sb", "Ga", "Ga", "Ga", "Ga", "Sb", "Sb", "Ga", "Ga", "Sb", "Sb", "Ga", "Ga", "Sb", "Sb", "Ga", "Ga", "Sb", "Sb", "Sb", "Sb", "Sb", "Sb", "Sc", "Sc", "Sb", "Sb", "Sc", "Sc", "Sc", "Sc", "Sc", "Sc", "Sc", "Sc", "Sb", "Sb", "Sc", "Sc", "Sb", "Sb", "Sb", "Sb", "Sc", "Sc", "Sc", "Sc", "Sc", "Sc", "Sb", "Sb", "Sb", "Sb", "Sb", "Sb"], "cartesian_positions_angstrom": [[6.51, 4.746, -17.714], [2.174, 4.746, -17.714], [2.174, 0.619, -17.629], [6.51, 0.619, -17.629], [4.345, 2.669, -17.652], [0.009, 2.669, -17.652], [2.174, 8.844, -17.584], [6.51, 8.844, -17.584], [0.007, 6.79, -17.63], [4.343, 6.79, -17.63], [4.343, 10.884, -17.559], [0.007, 10.884, -17.559], [6.51, 4.641, -14.902], [2.174, 4.641, -14.902], [6.511, 0.73, -14.709], [2.175, 0.73, -14.709], [4.343, 2.736, -14.72], [0.007, 2.736, -14.72], [2.174, 8.808, -14.674], [6.51, 8.808, -14.674], [0.004, 6.655, -14.641], [4.341, 6.655, -14.641], [0.005, 10.86, -14.366], [4.341, 10.86, -14.365], [2.175, 1.433, -11.918], [6.511, 1.434, -11.918], [0.008, 12.154, -11.883], [4.344, 12.154, -11.882], [2.174, 7.984, -11.844], [6.51, 7.984, -11.844], [0.004, 6.5, -11.84], [4.341, 6.5, -11.841], [4.343, 4.603, -9.925], [8.68, 4.603, -9.925], [2.175, 3.061, -9.836], [6.511, 3.062, -9.836], [8.675, 10.708, -9.658], [4.339, 10.707, -9.658], [2.171, 9.234, -9.576], [6.508, 9.234, -9.577], [8.676, 6.061, -7.653], [4.34, 6.062, -7.653], [2.172, 1.579, -7.604], [6.508, 1.58, -7.605], [8.677, 0.049, -7.572], [4.34, 0.049, -7.572], [2.173, 7.596, -7.535], [6.509, 7.597, -7.535], [0.0, 10.731, -5.42], [0.0, 4.599, -5.42], [4.336, 10.731, -5.42], [4.336, 4.599, -5.42], [2.168, 3.066, -5.42], [2.168, 9.198, -5.42], [6.504, 3.066, -5.42], [6.504, 9.198, -5.42], [2.168, 1.533, -3.252], [2.168, 7.665, -3.252], [6.504, 1.533, -3.252], [6.504, 7.665, -3.252], [4.336, 6.132, -3.252], [4.336, 0.0, -3.252], [0.0, 6.132, -3.252], [0.0, 0.0, -3.252], [4.336, 4.599, -1.084], [4.336, 10.731, -1.084], [0.0, 4.599, -1.084], [0.0, 10.731, -1.084], [6.504, 9.198, -1.084], [6.504, 3.066, -1.084], [2.168, 9.198, -1.084], [2.168, 3.066, -1.084], [6.504, 7.665, 1.084], [6.504, 1.533, 1.084], [2.168, 7.665, 1.084], [2.168, 1.533, 1.084], [0.0, 0.0, 1.084], [0.0, 6.132, 1.084], [4.336, 0.0, 1.084], [4.336, 6.132, 1.084], [0.0, 10.731, 3.252], [0.0, 4.599, 3.252], [4.336, 10.731, 3.252], [4.336, 4.599, 3.252], [2.168, 3.066, 3.252], [2.168, 9.198, 3.252], [6.504, 3.066, 3.252], [6.504, 9.198, 3.252], [2.168, 1.533, 5.42], [2.168, 7.665, 5.42], [6.504, 1.533, 5.42], [6.504, 7.665, 5.42], [4.336, 6.132, 5.42], [4.336, 0.0, 5.42], [0.0, 6.132, 5.42], [0.0, 0.0, 5.42], [-0.001, 4.529, 7.535], [4.335, 4.528, 7.535], [2.166, 9.246, 7.574], [6.502, 9.245, 7.574], [4.334, 10.775, 7.604], [8.67, 10.776, 7.605], [2.167, 2.994, 7.654], [6.504, 2.994, 7.653], [8.665, 6.163, 9.577], [4.328, 6.163, 9.577], [2.16, 7.636, 9.658], [6.497, 7.636, 9.658], [8.668, 12.258, 9.835], [4.331, 12.256, 9.835], [6.498, 1.534, 9.924], [2.165, 1.534, 9.924], [2.167, 3.431, 11.844], [6.504, 3.431, 11.844], [4.337, 4.912, 11.844], [0.0, 4.914, 11.845], [2.168, 9.073, 11.887], [6.504, 9.073, 11.887], [-0.002, 10.619, 11.913], [4.334, 10.618, 11.913], [2.172, 7.781, 14.365], [6.508, 7.781, 14.365], [2.17, 3.575, 14.639], [6.507, 3.575, 14.639], [4.341, 5.731, 14.677], [0.005, 5.731, 14.678], [6.509, 11.921, 14.717], [2.173, 11.921, 14.717], [0.006, 9.917, 14.708], [4.342, 9.917, 14.708], [4.339, 1.562, 14.902], [0.003, 1.562, 14.902], [6.508, 7.798, 17.554], [2.172, 7.798, 17.554], [2.173, 3.705, 17.624], [6.509, 3.705, 17.624], [4.339, 5.758, 17.585], [0.003, 5.758, 17.586], [6.51, 11.846, 17.648], [2.174, 11.846, 17.648], [0.003, 9.798, 17.63], [4.339, 9.798, 17.631], [4.338, 1.66, 17.716], [0.002, 1.66, 17.716], [0.006, 9.8, 20.568], [0.006, 5.754, 20.567], [0.006, 1.648, 20.568], [4.342, 9.8, 20.568], [4.342, 5.754, 20.567], [4.342, 1.648, 20.568], [6.508, 11.848, 20.567], [6.508, 7.768, 20.567], [6.508, 3.719, 20.566], [2.172, 11.848, 20.567], [2.172, 7.768, 20.567], [2.172, 3.719, 20.566]]}, "structure_relaxed_in_r2scan": {"lattice_angstrom": [[8.672, 0.0, 0.0], [0.0, 12.264, 0.0], [-2.173, -3.077, 41.161]], "species": ["Sb", "Sb", "Sb", "Sb", "Sc", "Sc", "Sb", "Sb", "Sc", "Sc", "Sc", "Sc", "Sc", "Sc", "Sc", "Sc", "Sb", "Sb", "Sc", "Sc", "Sb", "Sb", "Sb", "Sb", "Sb", "Sb", "Ga", "Ga", "Sb", "Sb", "Ga", "Ga", "Sb", "Sb", "Ga", "Ga", "Sb", "Sb", "Ga", "Ga", "Ga", "Ga", "Sb", "Sb", "Ga", "Ga", "Sb", "Sb", "Sb", "Sb", "Sb", "Sb", "Ga", "Ga", "Ga", "Ga", "Sb", "Sb", "Sb", "Sb", "Ga", "Ga", "Ga", "Ga", "Sb", "Sb", "Sb", "Sb", "Ga", "Ga", "Ga", "Ga", "Sb", "Sb", "Sb", "Sb", "Ga", "Ga", "Ga", "Ga", "Sb", "Sb", "Sb", "Sb", "Ga", "Ga", "Ga", "Ga", "Sb", "Sb", "Sb", "Sb", "Ga", "Ga", "Ga", "Ga", "Sb", "Sb", "Ga", "Ga", "Sb", "Sb", "Ga", "Ga", "Ga", "Ga", "Sb", "Sb", "Ga", "Ga", "Sb", "Sb", "Ga", "Ga", "Sb", "Sb", "Ga", "Ga", "Sb", "Sb", "Sb", "Sb", "Sb", "Sb", "Sc", "Sc", "Sb", "Sb", "Sc", "Sc", "Sc", "Sc", "Sc", "Sc", "Sc", "Sc", "Sb", "Sb", "Sc", "Sc", "Sb", "Sb", "Sb", "Sb", "Sc", "Sc", "Sc", "Sc", "Sc", "Sc", "Sb", "Sb", "Sb", "Sb", "Sb", "Sb"], "cartesian_positions_angstrom": [[6.512, 4.73, -17.723], [2.176, 4.73, -17.723], [2.176, 0.616, -17.65], [6.512, 0.616, -17.65], [4.344, 2.658, -17.675], [0.007, 2.658, -17.675], [2.176, 8.83, -17.601], [6.512, 8.83, -17.601], [0.008, 6.771, -17.652], [4.344, 6.771, -17.652], [4.344, 10.874, -17.587], [0.008, 10.874, -17.587], [6.512, 4.654, -14.926], [2.176, 4.654, -14.926], [6.512, 0.735, -14.735], [2.175, 0.735, -14.735], [4.344, 2.728, -14.753], [0.008, 2.728, -14.753], [2.175, 8.8, -14.682], [6.512, 8.8, -14.683], [0.008, 6.659, -14.664], [4.344, 6.659, -14.664], [0.007, 10.862, -14.374], [4.343, 10.862, -14.374], [2.176, 1.403, -11.906], [6.512, 1.403, -11.906], [0.008, 12.137, -11.868], [4.344, 12.137, -11.868], [2.173, 7.998, -11.824], [6.509, 7.998, -11.824], [0.005, 6.511, -11.819], [4.341, 6.511, -11.819], [4.341, 4.596, -9.92], [8.677, 4.596, -9.92], [2.173, 3.056, -9.832], [6.509, 3.056, -9.832], [8.677, 10.711, -9.639], [4.341, 10.711, -9.639], [2.173, 9.241, -9.553], [6.509, 9.241, -9.553], [8.676, 6.06, -7.647], [4.34, 6.06, -7.647], [2.171, 1.584, -7.603], [6.507, 1.584, -7.603], [8.675, 0.063, -7.566], [4.339, 0.063, -7.566], [2.171, 7.59, -7.532], [6.508, 7.59, -7.531], [0.0, 10.731, -5.42], [0.0, 4.599, -5.42], [4.336, 10.731, -5.42], [4.336, 4.599, -5.42], [2.168, 3.066, -5.42], [2.168, 9.198, -5.42], [6.504, 3.066, -5.42], [6.504, 9.198, -5.42], [2.168, 1.533, -3.252], [2.168, 7.665, -3.252], [6.504, 1.533, -3.252], [6.504, 7.665, -3.252], [4.336, 6.132, -3.252], [4.336, 0.0, -3.252], [0.0, 6.132, -3.252], [0.0, 0.0, -3.252], [4.336, 4.599, -1.084], [4.336, 10.731, -1.084], [0.0, 4.599, -1.084], [0.0, 10.731, -1.084], [6.504, 9.198, -1.084], [6.504, 3.066, -1.084], [2.168, 9.198, -1.084], [2.168, 3.066, -1.084], [6.504, 7.665, 1.084], [6.504, 1.533, 1.084], [2.168, 7.665, 1.084], [2.168, 1.533, 1.084], [0.0, 0.0, 1.084], [0.0, 6.132, 1.084], [4.336, 0.0, 1.084], [4.336, 6.132, 1.084], [0.0, 10.731, 3.252], [0.0, 4.599, 3.252], [4.336, 10.731, 3.252], [4.336, 4.599, 3.252], [2.168, 3.066, 3.252], [2.168, 9.198, 3.252], [6.504, 3.066, 3.252], [6.504, 9.198, 3.252], [2.168, 1.533, 5.42], [2.168, 7.665, 5.42], [6.504, 1.533, 5.42], [6.504, 7.665, 5.42], [4.336, 6.132, 5.42], [4.336, 0.0, 5.42], [0.0, 6.132, 5.42], [0.0, 0.0, 5.42], [-0.001, 4.522, 7.531], [4.335, 4.522, 7.531], [2.167, 9.261, 7.565], [6.503, 9.261, 7.565], [4.335, 10.781, 7.603], [8.671, 10.781, 7.603], [2.167, 2.993, 7.647], [6.504, 2.993, 7.647], [8.67, 6.174, 9.552], [4.334, 6.174, 9.552], [2.166, 7.643, 9.638], [6.502, 7.643, 9.638], [8.67, 12.252, 9.831], [4.334, 12.251, 9.83], [6.502, 1.527, 9.918], [2.167, 1.527, 9.918], [2.167, 3.441, 11.817], [6.504, 3.441, 11.817], [4.336, 4.928, 11.821], [-0.001, 4.928, 11.821], [2.168, 9.065, 11.868], [6.505, 9.065, 11.868], [0.0, 10.598, 11.904], [4.336, 10.597, 11.904], [2.17, 7.786, 14.369], [6.506, 7.786, 14.369], [2.17, 3.582, 14.659], [6.506, 3.582, 14.659], [4.338, 5.724, 14.678], [0.002, 5.724, 14.678], [6.506, 11.916, 14.751], [2.17, 11.916, 14.751], [0.001, 9.923, 14.73], [4.337, 9.923, 14.73], [4.338, 1.577, 14.922], [0.002, 1.577, 14.921], [6.507, 7.797, 17.582], [2.171, 7.797, 17.582], [2.17, 3.694, 17.648], [6.506, 3.694, 17.648], [4.338, 5.753, 17.596], [0.002, 5.753, 17.596], [6.506, 11.845, 17.672], [2.17, 11.845, 17.672], [0.002, 9.803, 17.644], [4.339, 9.803, 17.644], [4.338, 1.653, 17.718], [0.002, 1.653, 17.718], [0.003, 9.814, 20.577], [0.003, 5.747, 20.577], [0.003, 1.648, 20.578], [4.339, 9.814, 20.577], [4.339, 5.747, 20.577], [4.339, 1.648, 20.578], [6.507, 11.857, 20.578], [6.507, 7.772, 20.578], [6.507, 3.709, 20.578], [2.171, 11.857, 20.578], [2.171, 7.772, 20.578], [2.171, 3.709, 20.578]]}}, {"contact_face": "(110)", "contact_strains_percent": [4.2, 4.2], "area_angstrom2": 79.8, "formula": "Ga38Sb57Sc19", "electron_barrier_eV": 0.46, "hole_barrier_eV": 0.08, "interface_energy_J_per_m2": 0.73, "k_mesh": [4, 4, 1], "largest_force_eV_per_angstrom": 0.027, "relaxation_settled": true, "thickest_mixed_layer_angstrom": 0.0, "contact_atoms": 40, "contact_atoms_over_3.6_angstrom_from_the_semiconductors": 26, "structure_from_the_learned_potential": {"lattice_angstrom": [[4.336, 6.132, 0.0], [-8.672, 6.132, 0.0], [2.149, -3.085, 40.258]], "species": ["Sb", "Sb", "Sc", "Sc", "Sc", "Sb", "Sc", "Sc", "Sb", "Sb", "Sb", "Ga", "Ga", "Ga", "Sb", "Sb", "Ga", "Sb", "Sb", "Sb", "Ga", "Ga", "Sb", "Ga", "Ga", "Ga", "Sb", "Sb", "Ga", "Sb", "Sb", "Sb", "Sb", "Ga", "Ga", "Ga", "Sb", "Sb", "Sb", "Ga", "Ga", "Ga", "Sb", "Sb", "Sb", "Ga", "Ga", "Ga", "Sb", "Sb", "Sb", "Ga", "Ga", "Ga", "Sb", "Sb", "Sb", "Ga", "Ga", "Ga", "Sb", "Sb", "Sb", "Ga", "Ga", "Ga", "Sb", "Ga", "Sb", "Sb", "Ga", "Ga", "Ga", "Sb", "Ga", "Ga", "Sb", "Sb", "Sb", "Ga", "Sb", "Sb", "Ga", "Ga", "Ga", "Sb", "Sb", "Sb", "Sc", "Sc", "Sb", "Sc", "Sc", "Sc", "Sb", "Sb", "Sc", "Sc", "Sc", "Sb", "Sb", "Sb", "Sc", "Sc", "Sc", "Sb", "Sb", "Sb", "Sc", "Sc", "Sc", "Sb", "Sb", "Sb"], "cartesian_positions_angstrom": [[0.649, 5.632, -16.183], [-6.583, 7.692, -16.038], [-0.708, 0.538, -16.133], [-2.267, 4.653, -16.114], [-3.817, 8.816, -16.055], [-0.826, 9.751, -16.032], [0.228, 7.661, -14.242], [1.346, 3.64, -14.188], [-1.418, 2.659, -14.146], [-3.277, 6.608, -14.128], [-4.54, 10.802, -13.954], [-1.907, 10.134, -13.555], [-5.06, 5.808, -12.347], [0.219, 5.685, -12.205], [-1.73, 7.788, -12.073], [-6.662, 7.862, -12.018], [-8.644, 6.165, -11.767], [2.162, 7.607, -11.704], [-4.357, 4.717, -9.92], [0.054, 4.636, -9.745], [-6.522, 9.122, -9.734], [-2.099, 9.193, -9.728], [-4.329, 10.641, -9.715], [-2.182, 3.21, -9.716], [-4.352, 6.114, -7.63], [-4.334, 12.239, -7.598], [-2.155, 1.566, -7.601], [-2.166, 7.642, -7.587], [0.022, 6.161, -7.574], [-6.512, 7.641, -7.558], [-4.336, 4.599, -5.42], [-4.336, 10.731, -5.42], [0.0, 4.599, -5.42], [-2.168, 9.198, -5.42], [-6.504, 9.198, -5.42], [-2.168, 3.066, -5.42], [-2.168, 7.665, -3.252], [-6.504, 7.665, -3.252], [-2.168, 1.533, -3.252], [-4.336, 6.132, -3.252], [-4.336, 12.264, -3.252], [0.0, 6.132, -3.252], [-4.336, 4.599, -1.084], [-4.336, 10.731, -1.084], [0.0, 4.599, -1.084], [-2.168, 9.198, -1.084], [-6.504, 9.198, -1.084], [-2.168, 3.066, -1.084], [-2.168, 7.665, 1.084], [-6.504, 7.665, 1.084], [-2.168, 1.533, 1.084], [-4.336, 6.132, 1.084], [4.336, 6.132, 1.084], [0.0, 6.132, 1.084], [-4.336, 4.599, 3.252], [-4.336, 10.731, 3.252], [0.0, 4.599, 3.252], [-2.168, 9.198, 3.252], [-6.504, 9.198, 3.252], [-2.168, 3.066, 3.252], [-2.168, 7.665, 5.42], [-6.504, 7.665, 5.42], [-2.168, 1.533, 5.42], [-4.336, 6.132, 5.42], [4.336, 6.132, 5.42], [0.0, 6.132, 5.42], [-4.352, 4.573, 7.558], [-6.49, 9.225, 7.575], [-0.005, 4.574, 7.588], [-4.331, 10.762, 7.6], [-2.174, 9.17, 7.598], [-2.192, 3.046, 7.632], [-0.025, 0.136, 9.717], [-2.17, 7.569, 9.713], [0.06, 6.119, 9.734], [-4.363, 6.052, 9.733], [-6.462, 7.695, 9.744], [-2.2, 1.645, 9.923], [-4.357, 10.659, 11.702], [-2.152, 9.221, 11.764], [-4.511, 4.788, 12.016], [0.42, 4.704, 12.079], [-6.297, 8.739, 12.202], [-2.916, 2.73, 12.35], [0.238, 7.051, 13.554], [-2.394, 7.72, 13.949], [-1.132, 3.523, 14.127], [-7.936, 5.711, 14.146], [-5.178, 6.694, 14.189], [2.39, 4.579, 14.243], [1.318, 6.665, 16.03], [-1.67, 5.736, 16.051], [-0.125, 1.567, 16.109], [-2.894, 9.719, 16.132], [-4.435, 4.608, 16.036], [-5.878, 8.682, 16.185], [2.01, 4.617, 18.136], [0.594, 8.75, 18.07], [-5.151, 6.615, 18.128], [-0.869, 3.62, 18.071], [-2.271, 7.7, 18.15], [-3.761, 11.784, 18.102], [-1.542, 5.624, 20.126], [-3.036, 9.768, 20.127], [-0.127, 1.576, 20.127], [-4.448, 4.601, 20.127], [-5.904, 8.695, 20.128], [1.312, 6.694, 20.13], [-5.15, 6.616, 22.124], [2.012, 4.613, 22.117], [0.594, 8.751, 22.184], [-3.76, 11.782, 22.156], [-0.867, 3.619, 22.185], [-2.27, 7.699, 22.106]]}, "structure_relaxed_in_r2scan": {"lattice_angstrom": [[4.336, 6.132, 0.0], [-8.672, 6.132, 0.0], [2.159, -3.077, 40.248]], "species": ["Sb", "Sb", "Sc", "Sc", "Sc", "Sb", "Sc", "Sc", "Sb", "Sb", "Sb", "Ga", "Ga", "Ga", "Sb", "Sb", "Ga", "Sb", "Sb", "Sb", "Ga", "Ga", "Sb", "Ga", "Ga", "Ga", "Sb", "Sb", "Ga", "Sb", "Sb", "Sb", "Sb", "Ga", "Ga", "Ga", "Sb", "Sb", "Sb", "Ga", "Ga", "Ga", "Sb", "Sb", "Sb", "Ga", "Ga", "Ga", "Sb", "Sb", "Sb", "Ga", "Ga", "Ga", "Sb", "Sb", "Sb", "Ga", "Ga", "Ga", "Sb", "Sb", "Sb", "Ga", "Ga", "Ga", "Sb", "Ga", "Sb", "Sb", "Ga", "Ga", "Ga", "Sb", "Ga", "Ga", "Sb", "Sb", "Sb", "Ga", "Sb", "Sb", "Ga", "Ga", "Ga", "Sb", "Sb", "Sb", "Sc", "Sc", "Sb", "Sc", "Sc", "Sc", "Sb", "Sb", "Sc", "Sc", "Sc", "Sb", "Sb", "Sb", "Sc", "Sc", "Sc", "Sb", "Sb", "Sb", "Sc", "Sc", "Sc", "Sb", "Sb", "Sb"], "cartesian_positions_angstrom": [[0.627, 5.621, -16.182], [-6.602, 7.696, -16.065], [-0.72, 0.525, -16.131], [-2.273, 4.661, -16.088], [-3.81, 8.769, -16.058], [-0.819, 9.731, -16.014], [0.213, 7.615, -14.229], [1.363, 3.63, -14.206], [-1.428, 2.62, -14.147], [-3.245, 6.629, -14.114], [-4.528, 10.783, -13.964], [-1.881, 10.154, -13.543], [-5.045, 5.835, -12.336], [0.229, 5.665, -12.194], [-1.695, 7.798, -12.059], [-6.673, 7.874, -12.008], [-8.637, 6.148, -11.756], [2.173, 7.602, -11.696], [-4.352, 4.719, -9.925], [0.056, 4.648, -9.726], [-6.528, 9.127, -9.715], [-2.113, 9.21, -9.706], [-4.338, 10.644, -9.7], [-2.17, 3.214, -9.717], [-4.358, 6.113, -7.628], [-4.34, 12.244, -7.586], [-2.157, 1.572, -7.6], [-2.168, 7.636, -7.582], [0.025, 6.162, -7.566], [-6.516, 7.642, -7.552], [-4.336, 4.599, -5.42], [-4.336, 10.731, -5.42], [0.0, 4.599, -5.42], [-2.168, 9.198, -5.42], [-6.504, 9.198, -5.42], [-2.168, 3.066, -5.42], [-2.168, 7.665, -3.252], [-6.504, 7.665, -3.252], [-2.168, 1.533, -3.252], [-4.336, 6.132, -3.252], [-4.336, 12.264, -3.252], [0.0, 6.132, -3.252], [-4.336, 4.599, -1.084], [-4.336, 10.731, -1.084], [0.0, 4.599, -1.084], [-2.168, 9.198, -1.084], [-6.504, 9.198, -1.084], [-2.168, 3.066, -1.084], [-2.168, 7.665, 1.084], [-6.504, 7.665, 1.084], [-2.168, 1.533, 1.084], [-4.336, 6.132, 1.084], [4.336, 6.132, 1.084], [0.0, 6.132, 1.084], [-4.336, 4.599, 3.252], [-4.336, 10.731, 3.252], [0.0, 4.599, 3.252], [-2.168, 9.198, 3.252], [-6.504, 9.198, 3.252], [-2.168, 3.066, 3.252], [-2.168, 7.665, 5.42], [-6.504, 7.665, 5.42], [-2.168, 1.533, 5.42], [-4.336, 6.132, 5.42], [4.336, 6.132, 5.42], [0.0, 6.132, 5.42], [-4.354, 4.573, 7.551], [-6.486, 9.224, 7.567], [-0.006, 4.567, 7.58], [-4.332, 10.768, 7.599], [-2.178, 9.175, 7.588], [-2.196, 3.043, 7.63], [-0.012, 0.14, 9.719], [-2.18, 7.57, 9.7], [0.045, 6.137, 9.706], [-4.37, 6.054, 9.717], [-6.458, 7.707, 9.726], [-2.194, 1.646, 9.926], [-4.344, 10.66, 11.698], [-2.147, 9.204, 11.759], [-4.519, 4.799, 12.009], [0.458, 4.721, 12.06], [-6.286, 8.721, 12.195], [-2.893, 2.758, 12.338], [0.273, 7.074, 13.545], [-2.375, 7.704, 13.965], [-1.091, 3.549, 14.115], [-7.948, 5.672, 14.152], [-5.157, 6.684, 14.209], [2.365, 4.534, 14.232], [1.334, 6.651, 16.017], [-1.658, 5.689, 16.06], [-0.12, 1.583, 16.091], [-2.902, 9.708, 16.134], [-4.449, 4.617, 16.067], [-5.891, 8.674, 16.186], [2.019, 4.607, 18.128], [0.593, 8.743, 18.062], [-5.177, 6.619, 18.138], [-0.869, 3.614, 18.084], [-2.282, 7.687, 18.132], [-3.76, 11.775, 18.099], [-1.567, 5.647, 20.126], [-3.028, 9.738, 20.125], [-0.145, 1.562, 20.126], [-4.449, 4.591, 20.126], [-5.913, 8.7, 20.126], [1.303, 6.683, 20.126], [-5.174, 6.62, 22.114], [2.021, 4.609, 22.124], [0.595, 8.744, 22.19], [-3.757, 11.776, 22.151], [-0.866, 3.614, 22.168], [-2.279, 7.69, 22.119]]}}, {"contact_face": "(100)", "contact_strains_percent": [4.2, -1.7], "area_angstrom2": 106.4, "formula": "Ga49Sb78Sc30", "electron_barrier_eV": 0.41, "hole_barrier_eV": 0.13, "interface_energy_J_per_m2": 0.85, "rough_electron_barriers_at_the_semiconductors_upper_and_lower_faces_from_the_field_in_its_middle_eV": [0.34, 0.48], "k_mesh": [4, 2, 1], "largest_force_eV_per_angstrom": 0.06, "relaxation_settled": true, "thickest_mixed_layer_angstrom": 0.0, "contact_atoms": 60, "contact_atoms_over_3.6_angstrom_from_the_semiconductors": 36, "structure_from_the_learned_potential": {"lattice_angstrom": [[0.0, 6.132, 0.0], [-17.344, 0.0, 0.0], [4.678, 0.093, 41.234]], "species": ["Sb", "Sb", "Sb", "Sc", "Sc", "Sb", "Sc", "Sb", "Sb", "Sc", "Sc", "Sc", "Sc", "Sc", "Sc", "Sc", "Sb", "Sb", "Sc", "Sc", "Sb", "Sb", "Sb", "Sb", "Ga", "Ga", "Sb", "Ga", "Sb", "Sb", "Sb", "Ga", "Sb", "Ga", "Ga", "Sb", "Sb", "Ga", "Ga", "Sb", "Ga", "Sb", "Sb", "Ga", "Ga", "Sb", "Sb", "Ga", "Sb", "Sb", "Sb", "Sb", "Ga", "Ga", "Ga", "Ga", "Sb", "Sb", "Sb", "Sb", "Ga", "Ga", "Ga", "Ga", "Sb", "Sb", "Sb", "Sb", "Ga", "Ga", "Ga", "Ga", "Sb", "Sb", "Sb", "Sb", "Ga", "Ga", "Ga", "Ga", "Sb", "Sb", "Sb", "Sb", "Ga", "Ga", "Ga", "Ga", "Sb", "Sb", "Sb", "Sb", "Ga", "Ga", "Ga", "Ga", "Ga", "Sb", "Sb", "Sb", "Ga", "Sb", "Ga", "Ga", "Sb", "Ga", "Ga", "Ga", "Ga", "Sb", "Sb", "Sb", "Ga", "Sb", "Sb", "Ga", "Ga", "Sb", "Sb", "Ga", "Ga", "Sb", "Sb", "Sb", "Sc", "Sc", "Sb", "Sc", "Sb", "Sc", "Sb", "Sc", "Sc", "Sc", "Sc", "Sb", "Sb", "Sb", "Sc", "Sc", "Sc", "Sb", "Sb", "Sc", "Sb", "Sc", "Sb", "Sc", "Sb", "Sc", "Sb", "Sc", "Sb", "Sc", "Sb", "Sc", "Sb"], "cartesian_positions_angstrom": [[-4.823, 5.295, -17.598], [-1.863, 2.22, -17.622], [-16.337, 5.264, -17.616], [-4.79, 2.224, -17.601], [-10.58, 2.121, -17.684], [-7.712, 2.253, -17.529], [-1.9, 5.289, -17.581], [-10.587, 5.212, -17.568], [-13.449, 2.227, -17.556], [-13.47, 5.313, -17.547], [-16.326, 2.19, -17.574], [-7.706, 5.336, -17.482], [-4.772, 5.307, -14.745], [-1.877, 2.29, -14.742], [-10.587, 5.453, -14.714], [-16.456, 5.289, -14.718], [-4.694, 2.287, -14.699], [-1.945, 5.281, -14.674], [-7.519, 2.212, -14.626], [-13.462, 2.008, -14.659], [-10.505, 2.397, -14.534], [-13.478, 5.091, -14.498], [-7.717, 5.246, -14.402], [-16.307, 2.256, -14.447], [-4.34, 6.021, -12.046], [-13.251, 0.159, -12.06], [-10.802, 1.305, -11.928], [-8.438, 6.097, -11.878], [-17.218, 6.084, -11.903], [-2.209, 1.577, -11.892], [-6.456, 1.675, -11.882], [-15.206, 1.726, -11.912], [-13.044, 4.656, -9.904], [-15.174, 3.061, -9.879], [-10.871, 3.087, -9.832], [-8.654, 4.534, -9.762], [-4.324, 4.623, -9.75], [-2.19, 3.064, -9.734], [-6.451, 3.07, -9.676], [-17.327, 4.544, -9.561], [-13.012, 6.107, -7.632], [-10.861, 1.546, -7.634], [-15.134, 1.577, -7.638], [-8.691, 6.125, -7.609], [-4.323, 6.12, -7.582], [-2.172, 1.538, -7.566], [-6.504, 1.503, -7.558], [-17.316, 0.081, -7.518], [-13.008, 4.599, -5.42], [-8.672, 4.599, -5.42], [-4.336, 4.599, -5.42], [0.0, 4.599, -5.42], [-10.84, 3.066, -5.42], [-6.504, 3.066, -5.42], [-2.168, 3.066, -5.42], [-15.176, 3.066, -5.42], [-10.84, 1.533, -3.252], [-6.504, 1.533, -3.252], [-2.168, 1.533, -3.252], [-15.176, 1.533, -3.252], [-8.672, 0.0, -3.252], [-4.336, 0.0, -3.252], [0.0, 0.0, -3.252], [-13.008, 0.0, -3.252], [-8.672, 4.599, -1.084], [-4.336, 4.599, -1.084], [0.0, 4.599, -1.084], [-13.008, 4.599, -1.084], [-6.504, 3.066, -1.084], [-2.168, 3.066, -1.084], [-15.176, 3.066, -1.084], [-10.84, 3.066, -1.084], [-6.504, 1.533, 1.084], [-2.168, 1.533, 1.084], [-15.176, 1.533, 1.084], [-10.84, 1.533, 1.084], [-4.336, 0.0, 1.084], [0.0, 0.0, 1.084], [-13.008, 0.0, 1.084], [-8.672, 0.0, 1.084], [-4.336, 4.599, 3.252], [0.0, 4.599, 3.252], [-13.008, 4.599, 3.252], [-8.672, 4.599, 3.252], [-2.168, 3.066, 3.252], [-15.176, 3.066, 3.252], [-10.84, 3.066, 3.252], [-6.504, 3.066, 3.252], [-2.168, 1.533, 5.42], [-15.176, 1.533, 5.42], [-10.84, 1.533, 5.42], [-6.504, 1.533, 5.42], [0.0, 0.0, 5.42], [-13.008, 0.0, 5.42], [-8.672, 0.0, 5.42], [-4.336, 0.0, 5.42], [-15.188, 3.127, 7.518], [-12.99, 4.576, 7.562], [-0.031, 4.62, 7.579], [-8.678, 4.571, 7.609], [-2.179, 3.058, 7.612], [-4.331, 4.618, 7.609], [-6.495, 3.056, 7.619], [-10.839, 3.014, 7.629], [-15.165, 1.566, 9.625], [-0.045, 0.098, 9.693], [-13.07, 6.069, 9.733], [-4.278, 0.075, 9.75], [-8.674, 6.082, 9.801], [-10.872, 1.424, 9.807], [-6.514, 1.499, 9.806], [-2.16, 1.686, 9.881], [-15.163, 3.012, 11.849], [-17.258, 4.75, 11.916], [-8.707, 4.366, 11.954], [-6.344, 3.073, 11.942], [-11.0, 2.968, 11.951], [-12.995, 4.664, 11.98], [-4.453, 4.881, 12.012], [-2.318, 3.136, 12.315], [-15.966, 0.797, 13.041], [-11.659, 2.224, 14.544], [-5.878, 2.256, 14.543], [-8.759, 5.524, 14.569], [-11.749, 5.298, 14.743], [-5.725, 5.352, 14.765], [-2.9, 5.414, 14.954], [-8.768, 2.464, 14.818], [-0.13, 2.208, 14.928], [-14.583, 2.448, 14.937], [-14.592, 5.485, 14.993], [-2.973, 2.335, 14.977], [-0.112, 5.24, 15.029], [-5.892, 2.345, 17.678], [-11.643, 2.349, 17.712], [-11.661, 5.405, 17.676], [-8.771, 2.245, 17.682], [-5.924, 5.397, 17.704], [-8.79, 5.287, 17.808], [-3.026, 5.35, 17.889], [-0.095, 2.263, 17.864], [-14.523, 2.369, 17.804], [-3.017, 2.29, 17.85], [-14.58, 5.449, 17.893], [-0.127, 5.336, 17.892], [-11.667, 5.373, 20.654], [-8.78, 5.346, 20.718], [-8.785, 2.276, 20.69], [-5.906, 2.29, 20.645], [-0.118, 5.366, 20.759], [-14.553, 5.39, 20.76], [-14.547, 2.324, 20.718], [-11.652, 2.309, 20.681], [-5.894, 5.353, 20.675], [-3.023, 5.357, 20.812], [-3.006, 2.286, 20.77], [-0.108, 2.303, 20.748]]}, "structure_relaxed_in_r2scan": {"lattice_angstrom": [[0.0, 6.132, 0.0], [-17.344, 0.0, 0.0], [4.677, 0.107, 41.257]], "species": ["Sb", "Sb", "Sb", "Sc", "Sc", "Sb", "Sc", "Sb", "Sb", "Sc", "Sc", "Sc", "Sc", "Sc", "Sc", "Sc", "Sb", "Sb", "Sc", "Sc", "Sb", "Sb", "Sb", "Sb", "Ga", "Ga", "Sb", "Ga", "Sb", "Sb", "Sb", "Ga", "Sb", "Ga", "Ga", "Sb", "Sb", "Ga", "Ga", "Sb", "Ga", "Sb", "Sb", "Ga", "Ga", "Sb", "Sb", "Ga", "Sb", "Sb", "Sb", "Sb", "Ga", "Ga", "Ga", "Ga", "Sb", "Sb", "Sb", "Sb", "Ga", "Ga", "Ga", "Ga", "Sb", "Sb", "Sb", "Sb", "Ga", "Ga", "Ga", "Ga", "Sb", "Sb", "Sb", "Sb", "Ga", "Ga", "Ga", "Ga", "Sb", "Sb", "Sb", "Sb", "Ga", "Ga", "Ga", "Ga", "Sb", "Sb", "Sb", "Sb", "Ga", "Ga", "Ga", "Ga", "Ga", "Sb", "Sb", "Sb", "Ga", "Sb", "Ga", "Ga", "Sb", "Ga", "Ga", "Ga", "Ga", "Sb", "Sb", "Sb", "Ga", "Sb", "Sb", "Ga", "Ga", "Sb", "Sb", "Ga", "Ga", "Sb", "Sb", "Sb", "Sc", "Sc", "Sb", "Sc", "Sb", "Sc", "Sb", "Sc", "Sc", "Sc", "Sc", "Sb", "Sb", "Sb", "Sc", "Sc", "Sc", "Sb", "Sb", "Sc", "Sb", "Sc", "Sb", "Sc", "Sb", "Sc", "Sb", "Sc", "Sb", "Sc", "Sb", "Sc", "Sb"], "cartesian_positions_angstrom": [[-4.793, 5.28, -17.628], [-1.829, 2.2, -17.644], [-16.299, 5.253, -17.614], [-4.762, 2.205, -17.611], [-10.552, 2.162, -17.635], [-7.685, 2.237, -17.518], [-1.865, 5.274, -17.613], [-10.557, 5.254, -17.548], [-13.422, 2.209, -17.552], [-13.436, 5.295, -17.552], [-16.302, 2.177, -17.579], [-7.67, 5.318, -17.498], [-4.709, 5.258, -14.774], [-1.873, 2.215, -14.764], [-10.538, 5.425, -14.646], [-16.433, 5.24, -14.686], [-4.671, 2.246, -14.746], [-1.899, 5.222, -14.734], [-7.481, 2.258, -14.578], [-13.426, 2.072, -14.614], [-10.471, 2.378, -14.521], [-13.45, 5.123, -14.505], [-7.654, 5.271, -14.413], [-16.293, 2.224, -14.474], [-4.429, 5.997, -12.11], [-13.275, 0.185, -12.026], [-10.804, 1.271, -11.905], [-8.403, 6.092, -11.843], [-17.251, 6.018, -11.87], [-2.231, 1.533, -11.903], [-6.479, 1.706, -11.832], [-15.289, 1.686, -11.871], [-13.045, 4.672, -9.885], [-15.176, 3.084, -9.877], [-10.882, 3.098, -9.808], [-8.678, 4.54, -9.728], [-4.348, 4.645, -9.77], [-2.231, 3.042, -9.746], [-6.473, 3.091, -9.636], [-17.36, 4.513, -9.525], [-13.016, 6.124, -7.618], [-10.874, 1.55, -7.622], [-15.142, 1.575, -7.645], [-8.704, 6.151, -7.597], [-4.326, 6.106, -7.588], [-2.19, 1.541, -7.563], [-6.502, 1.499, -7.546], [-17.332, 0.084, -7.521], [-13.008, 4.599, -5.42], [-8.672, 4.599, -5.42], [-4.336, 4.599, -5.42], [0.0, 4.599, -5.42], [-10.84, 3.066, -5.42], [-6.504, 3.066, -5.42], [-2.168, 3.066, -5.42], [-15.176, 3.066, -5.42], [-10.84, 1.533, -3.252], [-6.504, 1.533, -3.252], [-2.168, 1.533, -3.252], [-15.176, 1.533, -3.252], [-8.672, 0.0, -3.252], [-4.336, 0.0, -3.252], [0.0, 0.0, -3.252], [-13.008, 0.0, -3.252], [-8.672, 4.599, -1.084], [-4.336, 4.599, -1.084], [0.0, 4.599, -1.084], [-13.008, 4.599, -1.084], [-6.504, 3.066, -1.084], [-2.168, 3.066, -1.084], [-15.176, 3.066, -1.084], [-10.84, 3.066, -1.084], [-6.504, 1.533, 1.084], [-2.168, 1.533, 1.084], [-15.176, 1.533, 1.084], [-10.84, 1.533, 1.084], [-4.336, 0.0, 1.084], [0.0, 0.0, 1.084], [-13.008, 0.0, 1.084], [-8.672, 0.0, 1.084], [-4.336, 4.599, 3.252], [0.0, 4.599, 3.252], [-13.008, 4.599, 3.252], [-8.672, 4.599, 3.252], [-2.168, 3.066, 3.252], [-15.176, 3.066, 3.252], [-10.84, 3.066, 3.252], [-6.504, 3.066, 3.252], [-2.168, 1.533, 5.42], [-15.176, 1.533, 5.42], [-10.84, 1.533, 5.42], [-6.504, 1.533, 5.42], [0.0, 0.0, 5.42], [-13.008, 0.0, 5.42], [-8.672, 0.0, 5.42], [-4.336, 0.0, 5.42], [-15.208, 3.132, 7.507], [-13.004, 4.573, 7.561], [-0.045, 4.63, 7.588], [-8.694, 4.56, 7.594], [-2.18, 3.048, 7.61], [-4.335, 4.606, 7.591], [-6.515, 3.069, 7.603], [-10.849, 3.014, 7.629], [-15.189, 1.579, 9.616], [-0.07, 0.103, 9.709], [-13.096, 6.077, 9.719], [-4.308, 0.072, 9.705], [-8.676, 6.055, 9.774], [-10.869, 1.396, 9.794], [-6.54, 1.488, 9.764], [-2.198, 1.704, 9.892], [-15.16, 3.051, 11.825], [-17.265, 4.782, 11.958], [-8.694, 4.319, 11.926], [-6.325, 3.045, 11.894], [-11.001, 2.951, 11.919], [-12.972, 4.658, 11.966], [-4.504, 4.901, 11.958], [-2.469, 3.088, 12.349], [-15.934, 0.828, 13.029], [-11.658, 2.277, 14.564], [-5.827, 2.284, 14.55], [-8.744, 5.524, 14.546], [-11.75, 5.389, 14.725], [-5.702, 5.396, 14.721], [-2.896, 5.38, 15.002], [-8.735, 2.464, 14.739], [-0.1, 2.208, 14.965], [-14.573, 2.411, 15.0], [-14.582, 5.482, 15.001], [-2.926, 2.268, 15.025], [-0.114, 5.245, 15.054], [-5.871, 2.318, 17.729], [-11.615, 2.335, 17.741], [-11.625, 5.392, 17.686], [-8.743, 2.291, 17.66], [-5.894, 5.382, 17.713], [-8.752, 5.336, 17.793], [-2.99, 5.343, 17.902], [-0.07, 2.276, 17.885], [-14.495, 2.36, 17.839], [-2.992, 2.29, 17.89], [-14.544, 5.429, 17.883], [-0.09, 5.334, 17.901], [-11.641, 5.375, 20.684], [-8.752, 5.355, 20.715], [-8.758, 2.29, 20.703], [-5.879, 2.3, 20.695], [-0.089, 5.366, 20.763], [-14.521, 5.382, 20.753], [-14.523, 2.311, 20.74], [-11.622, 2.308, 20.694], [-5.865, 5.369, 20.712], [-2.998, 5.365, 20.824], [-2.98, 2.296, 20.801], [-0.083, 2.3, 20.758]]}}], "notes_on_the_results": {"notes": ["the calculated gap is 0.2 to 0.4 eV narrower than the measured one"]}, "run_times": ["structure search with the learned potential PET-MAD, 4 runs (84 to 157 atoms): 362 to 1,019 s each on 16 vCPUs (AMD EPYC).", "r²SCAN relaxation in our DFT code, 2 runs (84 to 114 atoms): 35 to 74 s each on 16 vCPUs (AMD EPYC).", "r²SCAN single point in our DFT code (84 atoms): 250 s on 16 vCPUs (AMD EPYC).", "r²SCAN relaxation in our DFT code, 2 runs (156 to 157 atoms): 167 to 212 s each on 60 vCPUs (Intel Xeon).", "r²SCAN single point in our DFT code, 2 runs (156 to 157 atoms): 225 to 236 s each on 60 vCPUs (AMD EPYC, Intel Xeon).", "r²SCAN single point in our DFT code (114 atoms): 186 s on 16 vCPUs (AMD EPYC)."]}